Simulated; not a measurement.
{"series": "the O vacancy in a stack of monoclinic ZrO₂(001) on amorphous SiO₂, by its depth at interface 2, monoclinic ZrO₂(001) over amorphous SiO₂", "what_changes": "its depth, and with it the local bonds and strain, and the potential of any built-in field, which in a glass is an accident of this small cell", "about": "These values are gathered from the members' own records, and the series may have further members that aren't given here. A pair of members is compared in the methods that have both. The methods disagree on it if two put it in opposite orders, each by more than any stated margin, and it's otherwise too close to tell if one is within that margin. Signs are counted likewise. A percentage is null where the mean size is within the margin. Agreement between methods doesn't show that they're right.", "quantities": [{"quantity": "the level +2/+1, in eV over the valence edge of monoclinic ZrO₂", "methods_and_checks": ["Plane-wave PAW DFT, with waves that fade out about a cutoff of 510 eV and end at 561, the one k-point (¼, ¼, ¼) and 0.01 eV of Gaussian smearing. The meta-GGA r²SCAN and the screened hybrid HSE06 each relaxed all the atoms, at a fixed lattice. Each cell is a periodic stack of 200 to 350 atoms or so, and a charge's images are corrected for in a model of layered dielectrics. Each charge has the lowest form that a search found near that site with the charge kept at the defect. Where a level lies outside the stack's gap, one of its charges is only metastable, and may lie several eV over a form that gives its carrier to the bands. A layer's band edges are calculated apart, in the same functional on a k-mesh, and lined up by the potential at its inner atoms. They are the bulk material's, and lack a thin layer's confinement, though a monolayer's are those of the lone sheet. A crystal's have r²SCAN's shift from spin–orbit coupling, which nothing else has, and a glass's lie in the tails of its bands. Against 10 measured levels of dangling bonds at Si and SiC under SiO₂, HSE06 was 0.58 eV off on average (28% of the gap). That failed our check, as it did no better between like cases than predicting no change. On Si its +1/0 levels were on average 0.31 eV too low (28%), and its 0/−1 levels 0.13 eV too high (12%). On SiC those of a C adatom over a second-layer C, which may not be the measured centre, were 2.01 eV too high (62%). Against 46 measured levels of main-group defects in bulk crystals, placed in the middle of such stacks' channels, HSE06 gave a value for 43, and was 0.13 eV off on average (7% of the gap). That missed our marks, but beat predicting no change between like cases. Against 24 measured levels of transition metals placed likewise, HSE06 was 0.18 eV off on average (13% of the gap). That passed our check. Against 9 measured levels in insulators, which are less surely assigned, HSE06 gave a value for 7, and was 0.54 eV off on average (8% of the insulator's calculated gap), mostly too low. That missed our marks, but beat predicting no change between like cases. Against 36 measured valence offsets at insulators, HSE06 was 0.73 eV off on average (36% of their size), mostly too low. That missed our marks, but beat predicting no change between like cases. HSE06's isotropic hyperfine couplings were a median of 22% from 9 measured ones. That missed our marks, but beat predicting no change between like cases."], "members": [{"member": "6.2 Å into the amorphous SiO₂ from interface 2, monoclinic ZrO₂(001) over amorphous SiO₂ (at O247, which was bonded to two Si)", "note": "In HSE06 these two charges are never the lowest together. In HSE06 these atoms have left their sites in the clean stack, by up to 1.7 Å: in charge +2 and +1, O216 and O234. The energies and levels of such a charge include that rearrangement. In HSE06's charge +2 and +1 the stack has rebonded well beyond the defect, and an atom over 5 Å away has moved by over 1 Å. Its energy and levels include that rearrangement.", "HSE06": 3.19, "HISS": 3.82, "TASK": 2.71, "r²SCAN": 2.38}, {"member": "4.6 Å into the amorphous SiO₂ from interface 2, monoclinic ZrO₂(001) over amorphous SiO₂ (at O220, which was bonded to two Si)", "note": "In HSE06 these two charges are never the lowest together. A cell of twice the area moves HSE06's energy of charge +2 by +0.17 eV, so the values aren't converged to better than that.", "HSE06": 3.09, "HISS": 3.7, "TASK": 2.67, "r²SCAN": 2.35}, {"member": "3.5 Å into the amorphous SiO₂ from interface 2, monoclinic ZrO₂(001) over amorphous SiO₂ (at O132, which was bonded to two Si)", "note": "In HSE06 these two charges are never the lowest together. In r²SCAN charge +2 lies 1.45 eV lower, by its relaxation alone, once the defect has moved to a site nearby, which isn't counted here. In HSE06's charge +2 the stack has rebonded well beyond the defect, and an atom over 5 Å away has moved by over 1 Å. Its energy and levels include that rearrangement.", "HSE06": 3.11, "HISS": 3.69, "TASK": 2.52, "r²SCAN": 2.34}, {"member": "1.9 Å into the amorphous SiO₂ from interface 2, monoclinic ZrO₂(001) over amorphous SiO₂ (at O229, which was bonded to two Si)", "note": "In HSE06 these two charges are never the lowest together. In a cell of twice the area, charge +2 relaxed to other bonds, which is part of its change there.", "HSE06": 4.3, "HISS": 5.04, "TASK": 3.12, "r²SCAN": 3.37}, {"member": "0.6 Å into the amorphous SiO₂ from interface 2, monoclinic ZrO₂(001) over amorphous SiO₂ (at O139, which was bonded to one Si and one Zr)", "note": "In HSE06 these two charges are never the lowest together. A cell of twice the area moves HSE06's energy of charge +2 by +0.16 eV, so the values aren't converged to better than that.", "HSE06": 4.21, "HISS": 4.79, "TASK": 4.03, "r²SCAN": 3.45}, {"member": "0.5 Å into the monoclinic ZrO₂ from interface 2, monoclinic ZrO₂(001) over amorphous SiO₂ (at O217, which was bonded to two Zr and one Si)", "note": "In HSE06 these two charges are never the lowest together. In r²SCAN charge +2 lies 0.33 eV lower, by its relaxation alone, once the defect has moved to a site nearby, which isn't counted here.", "HSE06": 4.74, "HISS": 5.37, "TASK": 4.33, "r²SCAN": 3.86}, {"member": "0.8 Å into the monoclinic ZrO₂ from interface 2, monoclinic ZrO₂(001) over amorphous SiO₂ (at O131, which was bonded to two Zr)", "note": "In HSE06 the search found a lower electronic state for charge −2, whose energy is given without a relaxation of its own.", "HSE06": 3.78, "HISS": 4.34, "TASK": 3.39, "r²SCAN": 2.98}, {"member": "1.8 Å into the monoclinic ZrO₂ from interface 2, monoclinic ZrO₂(001) over amorphous SiO₂ (at O126, which was bonded to three Zr)", "note": "A cell of twice the area moves HSE06's energy of charge +2 by +0.15 eV, so the values aren't converged to better than that. In a cell of twice the area, charge +2 relaxed to other bonds, which is part of its change there.", "HSE06": 4.12, "HISS": 4.76, "TASK": 3.7, "r²SCAN": 3.45}, {"member": "2.6 Å into the monoclinic ZrO₂ from interface 2, monoclinic ZrO₂(001) over amorphous SiO₂ (at O120, which was bonded to four Zr)", "HSE06": 3.79, "HISS": 4.38, "TASK": 3.67, "r²SCAN": 3.04}, {"member": "3.5 Å into the monoclinic ZrO₂ from interface 2, monoclinic ZrO₂(001) over amorphous SiO₂ (at O99, which was bonded to three Zr)", "note": "In HSE06's charge +2 every held start rebonded, so that the defect left the site at which it was made, or spread into the glass. A level to a charge that stayed includes that rearrangement, which needn't be undone when the carrier returns. In r²SCAN charge +1 lies 0.20 eV lower, by its relaxation alone, once the defect has moved to a site nearby, which isn't counted here.", "HSE06": 4.01, "HISS": 4.7, "TASK": 3.44, "r²SCAN": 3.27}, {"member": "5.9 Å into the monoclinic ZrO₂ from interface 2, monoclinic ZrO₂(001) over amorphous SiO₂ (at O51, which was bonded to three Zr)", "note": "In charge −2 the atoms ended in different forms in HSE06 and r²SCAN, so part of their difference is one of structure.", "HSE06": 3.78, "HISS": 4.37, "TASK": 3.44, "r²SCAN": 3.01}], "agreement": {"margin": 0.05, "HISS against HSE06": {"on_each_member's_sign": {"agree": 11, "disagree": 0}, "on_each_pair's_order": {"agree": 50, "disagree": 0, "too_close_to_tell": 5}, "mean_difference": 0.622, "mean_absolute_difference_as_percent_of_the_mean_size": 16.2, "mean_absolute_difference_in_changes_between_members_as_percent_of_their_mean_size": 9.7}, "TASK against HSE06": {"on_each_member's_sign": {"agree": 11, "disagree": 0}, "on_each_pair's_order": {"agree": 40, "disagree": 7, "too_close_to_tell": 8}, "mean_difference": -0.464, "mean_absolute_difference_as_percent_of_the_mean_size": 12.1, "mean_absolute_difference_in_changes_between_members_as_percent_of_their_mean_size": 46.1}, "r²SCAN against HSE06": {"on_each_member's_sign": {"agree": 11, "disagree": 0}, "on_each_pair's_order": {"agree": 46, "disagree": 2, "too_close_to_tell": 7}, "mean_difference": -0.784, "mean_absolute_difference_as_percent_of_the_mean_size": 20.5, "mean_absolute_difference_in_changes_between_members_as_percent_of_their_mean_size": 12.8}}}, {"quantity": "the level +2/0, in eV over the valence edge of monoclinic ZrO₂", "methods_and_checks": ["Plane-wave PAW DFT, with waves that fade out about a cutoff of 510 eV and end at 561, the one k-point (¼, ¼, ¼) and 0.01 eV of Gaussian smearing. The meta-GGA r²SCAN and the screened hybrid HSE06 each relaxed all the atoms, at a fixed lattice. Each cell is a periodic stack of 200 to 350 atoms or so, and a charge's images are corrected for in a model of layered dielectrics. Each charge has the lowest form that a search found near that site with the charge kept at the defect. Where a level lies outside the stack's gap, one of its charges is only metastable, and may lie several eV over a form that gives its carrier to the bands. A layer's band edges are calculated apart, in the same functional on a k-mesh, and lined up by the potential at its inner atoms. They are the bulk material's, and lack a thin layer's confinement, though a monolayer's are those of the lone sheet. A crystal's have r²SCAN's shift from spin–orbit coupling, which nothing else has, and a glass's lie in the tails of its bands. Against 10 measured levels of dangling bonds at Si and SiC under SiO₂, HSE06 was 0.58 eV off on average (28% of the gap). That failed our check, as it did no better between like cases than predicting no change. On Si its +1/0 levels were on average 0.31 eV too low (28%), and its 0/−1 levels 0.13 eV too high (12%). On SiC those of a C adatom over a second-layer C, which may not be the measured centre, were 2.01 eV too high (62%). Against 46 measured levels of main-group defects in bulk crystals, placed in the middle of such stacks' channels, HSE06 gave a value for 43, and was 0.13 eV off on average (7% of the gap). That missed our marks, but beat predicting no change between like cases. Against 24 measured levels of transition metals placed likewise, HSE06 was 0.18 eV off on average (13% of the gap). That passed our check. Against 9 measured levels in insulators, which are less surely assigned, HSE06 gave a value for 7, and was 0.54 eV off on average (8% of the insulator's calculated gap), mostly too low. That missed our marks, but beat predicting no change between like cases. Against 36 measured valence offsets at insulators, HSE06 was 0.73 eV off on average (36% of their size), mostly too low. That missed our marks, but beat predicting no change between like cases. HSE06's isotropic hyperfine couplings were a median of 22% from 9 measured ones. That missed our marks, but beat predicting no change between like cases."], "members": [{"member": "6.2 Å into the amorphous SiO₂ from interface 2, monoclinic ZrO₂(001) over amorphous SiO₂ (at O247, which was bonded to two Si)", "note": "In HSE06 these atoms have left their sites in the clean stack, by up to 1.7 Å: in charge +2 and +1, O216 and O234. The energies and levels of such a charge include that rearrangement. In HSE06's charge +2 and +1 the stack has rebonded well beyond the defect, and an atom over 5 Å away has moved by over 1 Å. Its energy and levels include that rearrangement.", "HSE06": 2.65, "HISS": 3.27, "TASK": 2.38, "r²SCAN": 1.9}, {"member": "4.6 Å into the amorphous SiO₂ from interface 2, monoclinic ZrO₂(001) over amorphous SiO₂ (at O220, which was bonded to two Si)", "note": "A cell of twice the area moves HSE06's energy of charge +2 by +0.17 eV, so the values aren't converged to better than that.", "HSE06": 2.22, "HISS": 2.89, "TASK": 1.4, "r²SCAN": 1.5}, {"member": "3.5 Å into the amorphous SiO₂ from interface 2, monoclinic ZrO₂(001) over amorphous SiO₂ (at O132, which was bonded to two Si)", "note": "In r²SCAN charge +2 lies 1.45 eV lower, by its relaxation alone, once the defect has moved to a site nearby, which isn't counted here. In HSE06's charge +2 the stack has rebonded well beyond the defect, and an atom over 5 Å away has moved by over 1 Å. Its energy and levels include that rearrangement.", "HSE06": 2.12, "HISS": 2.69, "TASK": 1.62, "r²SCAN": 1.44}, {"member": "1.9 Å into the amorphous SiO₂ from interface 2, monoclinic ZrO₂(001) over amorphous SiO₂ (at O229, which was bonded to two Si)", "note": "In a cell of twice the area, charge +2 relaxed to other bonds, which is part of its change there.", "HSE06": 2.72, "HISS": 3.36, "TASK": 1.93, "r²SCAN": 1.96}, {"member": "0.6 Å into the amorphous SiO₂ from interface 2, monoclinic ZrO₂(001) over amorphous SiO₂ (at O139, which was bonded to one Si and one Zr)", "note": "A cell of twice the area moves HSE06's energy of charge +2 by +0.16 eV, so the values aren't converged to better than that.", "HSE06": 3.72, "HISS": 4.35, "TASK": 3.42, "r²SCAN": 3.0}, {"member": "0.5 Å into the monoclinic ZrO₂ from interface 2, monoclinic ZrO₂(001) over amorphous SiO₂ (at O217, which was bonded to two Zr and one Si)", "note": "In r²SCAN charge +2 lies 0.33 eV lower, by its relaxation alone, once the defect has moved to a site nearby, which isn't counted here.", "HSE06": 4.07, "HISS": 4.74, "TASK": 3.74, "r²SCAN": 3.31}], "agreement": {"margin": 0.05, "HISS against HSE06": {"on_each_member's_sign": {"agree": 6, "disagree": 0}, "on_each_pair's_order": {"agree": 15, "disagree": 0}, "mean_difference": 0.633, "mean_absolute_difference_as_percent_of_the_mean_size": 21.7, "mean_absolute_difference_in_changes_between_members_as_percent_of_their_mean_size": 4.6}, "TASK against HSE06": {"on_each_member's_sign": {"agree": 6, "disagree": 0}, "on_each_pair's_order": {"agree": 13, "disagree": 2}, "mean_difference": -0.502, "mean_absolute_difference_as_percent_of_the_mean_size": 17.2, "mean_absolute_difference_in_changes_between_members_as_percent_of_their_mean_size": 30.7}, "r²SCAN against HSE06": {"on_each_member's_sign": {"agree": 6, "disagree": 0}, "on_each_pair's_order": {"agree": 15, "disagree": 0}, "mean_difference": -0.732, "mean_absolute_difference_as_percent_of_the_mean_size": 25.1, "mean_absolute_difference_in_changes_between_members_as_percent_of_their_mean_size": 3.8}}}, {"quantity": "the level +1/0, in eV over the valence edge of monoclinic ZrO₂", "methods_and_checks": ["Plane-wave PAW DFT, with waves that fade out about a cutoff of 510 eV and end at 561, the one k-point (¼, ¼, ¼) and 0.01 eV of Gaussian smearing. The meta-GGA r²SCAN and the screened hybrid HSE06 each relaxed all the atoms, at a fixed lattice. Each cell is a periodic stack of 200 to 350 atoms or so, and a charge's images are corrected for in a model of layered dielectrics. Each charge has the lowest form that a search found near that site with the charge kept at the defect. Where a level lies outside the stack's gap, one of its charges is only metastable, and may lie several eV over a form that gives its carrier to the bands. A layer's band edges are calculated apart, in the same functional on a k-mesh, and lined up by the potential at its inner atoms. They are the bulk material's, and lack a thin layer's confinement, though a monolayer's are those of the lone sheet. A crystal's have r²SCAN's shift from spin–orbit coupling, which nothing else has, and a glass's lie in the tails of its bands. Against 10 measured levels of dangling bonds at Si and SiC under SiO₂, HSE06 was 0.58 eV off on average (28% of the gap). That failed our check, as it did no better between like cases than predicting no change. On Si its +1/0 levels were on average 0.31 eV too low (28%), and its 0/−1 levels 0.13 eV too high (12%). On SiC those of a C adatom over a second-layer C, which may not be the measured centre, were 2.01 eV too high (62%). Against 46 measured levels of main-group defects in bulk crystals, placed in the middle of such stacks' channels, HSE06 gave a value for 43, and was 0.13 eV off on average (7% of the gap). That missed our marks, but beat predicting no change between like cases. Against 24 measured levels of transition metals placed likewise, HSE06 was 0.18 eV off on average (13% of the gap). That passed our check. Against 9 measured levels in insulators, which are less surely assigned, HSE06 gave a value for 7, and was 0.54 eV off on average (8% of the insulator's calculated gap), mostly too low. That missed our marks, but beat predicting no change between like cases. Against 36 measured valence offsets at insulators, HSE06 was 0.73 eV off on average (36% of their size), mostly too low. That missed our marks, but beat predicting no change between like cases. HSE06's isotropic hyperfine couplings were a median of 22% from 9 measured ones. That missed our marks, but beat predicting no change between like cases."], "members": [{"member": "6.2 Å into the amorphous SiO₂ from interface 2, monoclinic ZrO₂(001) over amorphous SiO₂ (at O247, which was bonded to two Si)", "note": "In HSE06 these two charges are never the lowest together. In HSE06 these atoms have left their sites in the clean stack, by up to 1.7 Å: in charge +2 and +1, O216 and O234. The energies and levels of such a charge include that rearrangement. In HSE06's charge +2 and +1 the stack has rebonded well beyond the defect, and an atom over 5 Å away has moved by over 1 Å. Its energy and levels include that rearrangement.", "HSE06": 2.1, "HISS": 2.72, "TASK": 2.05, "r²SCAN": 1.41}, {"member": "4.6 Å into the amorphous SiO₂ from interface 2, monoclinic ZrO₂(001) over amorphous SiO₂ (at O220, which was bonded to two Si)", "note": "In HSE06 these two charges are never the lowest together. A cell of twice the area moves HSE06's energy of charge +2 by +0.17 eV, so the values aren't converged to better than that.", "HSE06": 1.36, "HISS": 2.09, "TASK": 0.12, "r²SCAN": 0.64}, {"member": "3.5 Å into the amorphous SiO₂ from interface 2, monoclinic ZrO₂(001) over amorphous SiO₂ (at O132, which was bonded to two Si)", "note": "In HSE06 these two charges are never the lowest together. In r²SCAN charge +2 lies 1.45 eV lower, by its relaxation alone, once the defect has moved to a site nearby, which isn't counted here. In HSE06's charge +2 the stack has rebonded well beyond the defect, and an atom over 5 Å away has moved by over 1 Å. Its energy and levels include that rearrangement.", "HSE06": 1.13, "HISS": 1.7, "TASK": 0.72, "r²SCAN": 0.55}, {"member": "1.9 Å into the amorphous SiO₂ from interface 2, monoclinic ZrO₂(001) over amorphous SiO₂ (at O229, which was bonded to two Si)", "note": "In HSE06 these two charges are never the lowest together. In a cell of twice the area, charge +2 relaxed to other bonds, which is part of its change there.", "HSE06": 1.15, "HISS": 1.69, "TASK": 0.74, "r²SCAN": 0.55}, {"member": "0.6 Å into the amorphous SiO₂ from interface 2, monoclinic ZrO₂(001) over amorphous SiO₂ (at O139, which was bonded to one Si and one Zr)", "note": "In HSE06 these two charges are never the lowest together. A cell of twice the area moves HSE06's energy of charge +2 by +0.16 eV, so the values aren't converged to better than that.", "HSE06": 3.22, "HISS": 3.9, "TASK": 2.81, "r²SCAN": 2.55}, {"member": "0.5 Å into the monoclinic ZrO₂ from interface 2, monoclinic ZrO₂(001) over amorphous SiO₂ (at O217, which was bonded to two Zr and one Si)", "note": "In HSE06 these two charges are never the lowest together. In r²SCAN charge +2 lies 0.33 eV lower, by its relaxation alone, once the defect has moved to a site nearby, which isn't counted here.", "HSE06": 3.41, "HISS": 4.11, "TASK": 3.15, "r²SCAN": 2.76}, {"member": "0.8 Å into the monoclinic ZrO₂ from interface 2, monoclinic ZrO₂(001) over amorphous SiO₂ (at O131, which was bonded to two Zr)", "note": "In HSE06 the search found a lower electronic state for charge −2, whose energy is given without a relaxation of its own.", "HSE06": 4.38, "HISS": 5.03, "TASK": 3.93, "r²SCAN": 3.67}, {"member": "1.8 Å into the monoclinic ZrO₂ from interface 2, monoclinic ZrO₂(001) over amorphous SiO₂ (at O126, which was bonded to three Zr)", "note": "A cell of twice the area moves HSE06's energy of charge +2 by +0.15 eV, so the values aren't converged to better than that. In a cell of twice the area, charge +2 relaxed to other bonds, which is part of its change there.", "HSE06": 4.18, "HISS": 4.81, "TASK": 3.84, "r²SCAN": 3.46}, {"member": "2.6 Å into the monoclinic ZrO₂ from interface 2, monoclinic ZrO₂(001) over amorphous SiO₂ (at O120, which was bonded to four Zr)", "HSE06": 3.96, "HISS": 4.59, "TASK": 3.76, "r²SCAN": 3.25}, {"member": "3.5 Å into the monoclinic ZrO₂ from interface 2, monoclinic ZrO₂(001) over amorphous SiO₂ (at O99, which was bonded to three Zr)", "note": "In HSE06's charge +2 every held start rebonded, so that the defect left the site at which it was made, or spread into the glass. A level to a charge that stayed includes that rearrangement, which needn't be undone when the carrier returns. In r²SCAN charge +1 lies 0.20 eV lower, by its relaxation alone, once the defect has moved to a site nearby, which isn't counted here.", "HSE06": 4.09, "HISS": 4.74, "TASK": 3.77, "r²SCAN": 3.37}, {"member": "5.9 Å into the monoclinic ZrO₂ from interface 2, monoclinic ZrO₂(001) over amorphous SiO₂ (at O51, which was bonded to three Zr)", "note": "In charge −2 the atoms ended in different forms in HSE06 and r²SCAN, so part of their difference is one of structure.", "HSE06": 4.17, "HISS": 4.8, "TASK": 3.86, "r²SCAN": 3.45}], "agreement": {"margin": 0.05, "HISS against HSE06": {"on_each_member's_sign": {"agree": 11, "disagree": 0}, "on_each_pair's_order": {"agree": 53, "disagree": 0, "too_close_to_tell": 2}, "mean_difference": 0.639, "mean_absolute_difference_as_percent_of_the_mean_size": 21.2, "mean_absolute_difference_in_changes_between_members_as_percent_of_their_mean_size": 4.1}, "TASK against HSE06": {"on_each_member's_sign": {"agree": 11, "disagree": 0}, "on_each_pair's_order": {"agree": 50, "disagree": 2, "too_close_to_tell": 3}, "mean_difference": -0.4, "mean_absolute_difference_as_percent_of_the_mean_size": 13.3, "mean_absolute_difference_in_changes_between_members_as_percent_of_their_mean_size": 18.5}, "r²SCAN against HSE06": {"on_each_member's_sign": {"agree": 11, "disagree": 0}, "on_each_pair's_order": {"agree": 53, "disagree": 0, "too_close_to_tell": 2}, "mean_difference": -0.681, "mean_absolute_difference_as_percent_of_the_mean_size": 22.6, "mean_absolute_difference_in_changes_between_members_as_percent_of_their_mean_size": 3.6}}}, {"quantity": "the formation energy of charge +2, in eV, with atoms exchanged with their elements and the Fermi level at the valence edge of monoclinic ZrO₂"}, {"quantity": "the formation energy of charge +1, in eV, with atoms exchanged with their elements and the Fermi level at the valence edge of monoclinic ZrO₂"}, {"quantity": "the formation energy of charge 0, in eV, with atoms exchanged with their elements"}, {"quantity": "the level 0/−1, in eV over the valence edge of monoclinic ZrO₂", "methods_and_checks": ["Plane-wave PAW DFT, with waves that fade out about a cutoff of 510 eV and end at 561, the one k-point (¼, ¼, ¼) and 0.01 eV of Gaussian smearing. The meta-GGA r²SCAN and the screened hybrid HSE06 each relaxed all the atoms, at a fixed lattice. Each cell is a periodic stack of 200 to 350 atoms or so, and a charge's images are corrected for in a model of layered dielectrics. Each charge has the lowest form that a search found near that site with the charge kept at the defect. Where a level lies outside the stack's gap, one of its charges is only metastable, and may lie several eV over a form that gives its carrier to the bands. A layer's band edges are calculated apart, in the same functional on a k-mesh, and lined up by the potential at its inner atoms. They are the bulk material's, and lack a thin layer's confinement, though a monolayer's are those of the lone sheet. A crystal's have r²SCAN's shift from spin–orbit coupling, which nothing else has, and a glass's lie in the tails of its bands. Against 10 measured levels of dangling bonds at Si and SiC under SiO₂, HSE06 was 0.58 eV off on average (28% of the gap). That failed our check, as it did no better between like cases than predicting no change. On Si its +1/0 levels were on average 0.31 eV too low (28%), and its 0/−1 levels 0.13 eV too high (12%). On SiC those of a C adatom over a second-layer C, which may not be the measured centre, were 2.01 eV too high (62%). Against 46 measured levels of main-group defects in bulk crystals, placed in the middle of such stacks' channels, HSE06 gave a value for 43, and was 0.13 eV off on average (7% of the gap). That missed our marks, but beat predicting no change between like cases. Against 24 measured levels of transition metals placed likewise, HSE06 was 0.18 eV off on average (13% of the gap). That passed our check. Against 9 measured levels in insulators, which are less surely assigned, HSE06 gave a value for 7, and was 0.54 eV off on average (8% of the insulator's calculated gap), mostly too low. That missed our marks, but beat predicting no change between like cases. Against 36 measured valence offsets at insulators, HSE06 was 0.73 eV off on average (36% of their size), mostly too low. That missed our marks, but beat predicting no change between like cases. HSE06's isotropic hyperfine couplings were a median of 22% from 9 measured ones. That missed our marks, but beat predicting no change between like cases."], "members": [{"member": "0.6 Å into the amorphous SiO₂ from interface 2, monoclinic ZrO₂(001) over amorphous SiO₂ (at O139, which was bonded to one Si and one Zr)", "note": "A cell of twice the area moves HSE06's energy of charge +2 by +0.16 eV, so the values aren't converged to better than that.", "HSE06": 4.94, "HISS": 5.68, "TASK": 4.42, "r²SCAN": 4.15}, {"member": "0.8 Å into the monoclinic ZrO₂ from interface 2, monoclinic ZrO₂(001) over amorphous SiO₂ (at O131, which was bonded to two Zr)", "note": "In HSE06 the search found a lower electronic state for charge −2, whose energy is given without a relaxation of its own.", "HSE06": 5.07, "HISS": 5.77, "TASK": 4.65, "r²SCAN": 4.23}, {"member": "1.8 Å into the monoclinic ZrO₂ from interface 2, monoclinic ZrO₂(001) over amorphous SiO₂ (at O126, which was bonded to three Zr)", "note": "A cell of twice the area moves HSE06's energy of charge +2 by +0.15 eV, so the values aren't converged to better than that. In a cell of twice the area, charge +2 relaxed to other bonds, which is part of its change there.", "HSE06": 5.22, "HISS": 6.02, "TASK": 4.79, "r²SCAN": 4.36}, {"member": "5.9 Å into the monoclinic ZrO₂ from interface 2, monoclinic ZrO₂(001) over amorphous SiO₂ (at O51, which was bonded to three Zr)", "note": "In charge −2 the atoms ended in different forms in HSE06 and r²SCAN, so part of their difference is one of structure.", "HSE06": 5.06, "HISS": 5.81, "TASK": 4.71, "r²SCAN": 4.23}], "agreement": {"margin": 0.05, "HISS against HSE06": {"on_each_member's_sign": {"agree": 4, "disagree": 0}, "on_each_pair's_order": {"agree": 5, "disagree": 0, "too_close_to_tell": 1}, "mean_difference": 0.747, "mean_absolute_difference_as_percent_of_the_mean_size": 14.7, "mean_absolute_difference_in_changes_between_members_as_percent_of_their_mean_size": 36.5}, "TASK against HSE06": {"on_each_member's_sign": {"agree": 4, "disagree": 0}, "on_each_pair's_order": {"agree": 5, "disagree": 0, "too_close_to_tell": 1}, "mean_difference": -0.43, "mean_absolute_difference_as_percent_of_the_mean_size": 8.5, "mean_absolute_difference_in_changes_between_members_as_percent_of_their_mean_size": 61.2}, "r²SCAN against HSE06": {"on_each_member's_sign": {"agree": 4, "disagree": 0}, "on_each_pair's_order": {"agree": 5, "disagree": 0, "too_close_to_tell": 1}, "mean_difference": -0.83, "mean_absolute_difference_as_percent_of_the_mean_size": 16.4, "mean_absolute_difference_in_changes_between_members_as_percent_of_their_mean_size": 25.9}}}, {"quantity": "the level −1/−2, in eV over the valence edge of monoclinic ZrO₂", "methods_and_checks": ["Plane-wave PAW DFT, with waves that fade out about a cutoff of 510 eV and end at 561, the one k-point (¼, ¼, ¼) and 0.01 eV of Gaussian smearing. The meta-GGA r²SCAN and the screened hybrid HSE06 each relaxed all the atoms, at a fixed lattice. Each cell is a periodic stack of 200 to 350 atoms or so, and a charge's images are corrected for in a model of layered dielectrics. Each charge has the lowest form that a search found near that site with the charge kept at the defect. Where a level lies outside the stack's gap, one of its charges is only metastable, and may lie several eV over a form that gives its carrier to the bands. A layer's band edges are calculated apart, in the same functional on a k-mesh, and lined up by the potential at its inner atoms. They are the bulk material's, and lack a thin layer's confinement, though a monolayer's are those of the lone sheet. A crystal's have r²SCAN's shift from spin–orbit coupling, which nothing else has, and a glass's lie in the tails of its bands. Against 10 measured levels of dangling bonds at Si and SiC under SiO₂, HSE06 was 0.58 eV off on average (28% of the gap). That failed our check, as it did no better between like cases than predicting no change. On Si its +1/0 levels were on average 0.31 eV too low (28%), and its 0/−1 levels 0.13 eV too high (12%). On SiC those of a C adatom over a second-layer C, which may not be the measured centre, were 2.01 eV too high (62%). Against 46 measured levels of main-group defects in bulk crystals, placed in the middle of such stacks' channels, HSE06 gave a value for 43, and was 0.13 eV off on average (7% of the gap). That missed our marks, but beat predicting no change between like cases. Against 24 measured levels of transition metals placed likewise, HSE06 was 0.18 eV off on average (13% of the gap). That passed our check. Against 9 measured levels in insulators, which are less surely assigned, HSE06 gave a value for 7, and was 0.54 eV off on average (8% of the insulator's calculated gap), mostly too low. That missed our marks, but beat predicting no change between like cases. Against 36 measured valence offsets at insulators, HSE06 was 0.73 eV off on average (36% of their size), mostly too low. That missed our marks, but beat predicting no change between like cases. HSE06's isotropic hyperfine couplings were a median of 22% from 9 measured ones. That missed our marks, but beat predicting no change between like cases."], "members": [{"member": "0.6 Å into the amorphous SiO₂ from interface 2, monoclinic ZrO₂(001) over amorphous SiO₂ (at O139, which was bonded to one Si and one Zr)", "note": "A cell of twice the area moves HSE06's energy of charge +2 by +0.16 eV, so the values aren't converged to better than that.", "HSE06": 5.54, "HISS": 6.37, "TASK": 5.1}, {"member": "0.8 Å into the monoclinic ZrO₂ from interface 2, monoclinic ZrO₂(001) over amorphous SiO₂ (at O131, which was bonded to two Zr)", "note": "In HSE06 the search found a lower electronic state for charge −2, whose energy is given without a relaxation of its own.", "HSE06": 5.58, "HISS": 6.42, "TASK": 5.2}, {"member": "1.8 Å into the monoclinic ZrO₂ from interface 2, monoclinic ZrO₂(001) over amorphous SiO₂ (at O126, which was bonded to three Zr)", "note": "A cell of twice the area moves HSE06's energy of charge +2 by +0.15 eV, so the values aren't converged to better than that. In a cell of twice the area, charge +2 relaxed to other bonds, which is part of its change there.", "HSE06": 5.32, "HISS": 6.1, "TASK": 4.81}, {"member": "5.9 Å into the monoclinic ZrO₂ from interface 2, monoclinic ZrO₂(001) over amorphous SiO₂ (at O51, which was bonded to three Zr)", "note": "In charge −2 the atoms ended in different forms in HSE06 and r²SCAN, so part of their difference is one of structure.", "HSE06": 5.21, "HISS": 6.02, "TASK": 4.87, "r²SCAN": 4.37}], "agreement": {"margin": 0.05, "HISS against HSE06": {"on_each_member's_sign": {"agree": 4, "disagree": 0}, "on_each_pair's_order": {"agree": 5, "disagree": 0, "too_close_to_tell": 1}, "mean_difference": 0.815, "mean_absolute_difference_as_percent_of_the_mean_size": 15.1, "mean_absolute_difference_in_changes_between_members_as_percent_of_their_mean_size": 15.0}, "TASK against HSE06": {"on_each_member's_sign": {"agree": 4, "disagree": 0}, "on_each_pair's_order": {"agree": 4, "disagree": 1, "too_close_to_tell": 1}, "mean_difference": -0.418, "mean_absolute_difference_as_percent_of_the_mean_size": 7.7, "mean_absolute_difference_in_changes_between_members_as_percent_of_their_mean_size": 42.9}}}, {"quantity": "the formation energy of charge −1, in eV, with atoms exchanged with their elements and the Fermi level at the valence edge of monoclinic ZrO₂"}, {"quantity": "the formation energy of charge −2, in eV, with atoms exchanged with their elements and the Fermi level at the valence edge of monoclinic ZrO₂"}]}